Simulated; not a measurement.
{"formula": "C10H10ClN3O2S", "space_group": "Cc", "property": "electric field gradients and quadrupole couplings", "method": {"name": "r²SCAN+rVV10", "program": "dft", "known_error": "In our tests on 74 crystals, 83 quadrupole couplings of various elements lay typically 10% from the measured ones, and within 25% four times in five, though small ones can be far off."}, "notes": ["The gradients are for atoms at rest. Vzz is the tensor's principal value of largest size. A coupling is the size of eQVzz/h, for the isotope's tabulated quadrupole moment Q (Stone, IAEA, INDC(NDS)-0833, 2021). A site's number counts its element's sites in the structure's order.", "Our tests had no ²H, and no ¹⁴N in a molecule. Where water or a CH₃, NH₃ or NH₄ group turns, a measured coupling is an average, and can be far smaller.", "The remaining notes are on the crystal's structure and ground state.", "In a crystal of molecules, the gap in r²SCAN+rVV10 was typically 35 to 45% narrower than by G₀W₀ in our tests."], "caution": "Some of these results are doubtful; see the notes after them.", "structure": {"cell": {"a": 13.02, "b": 13.306, "c": 8.604, "beta": 131.2}, "sites": [["C", "4a", 0, 0.0646, 0], ["C", "4a", 0.0307, 0.2844, 0.377], ["C", "4a", 0.012, 0.14, 0.9008], ["C", "4a", 0.1012, 0.4308, 0.3516], ["C", "4a", 0.2972, 0.3579, 0.3961], ["C", "4a", 0.3106, 0.2802, 0.3025], ["C", "4a", 0.393, 0.435, 0.4991], ["C", "4a", 0.4637, 0.2971, 0.8999], ["C", "4a", 0.4183, 0.2815, 0.305], ["C", "4a", 0.5, 0.1118, 0.8424], ["H", "4a", -0.0726, 0.2796, 0.7316], ["H", "4a", 0.075, 0.0049, 0.0793], ["H", "4a", 0.0956, 0.1375, 0.9015], ["H", "4a", 0.2117, 0.1244, 0.4644], ["H", "4a", 0.2641, 0.0069, 0.4578], ["H", "4a", 0.2369, 0.2198, 0.2279], ["H", "4a", 0.3861, 0.4928, 0.5803], ["H", "4a", 0.353, 0.2899, 0.7873], ["H", "4a", 0.4952, 0.2938, 1.0531], ["H", "4a", 0.4938, 0.3696, 0.883], ["O", "4a", 0.3053, 0.1134, 0.8488], ["O", "4a", 0.3896, 0.0513, 0.3374], ["N", "4a", 0.1411, 0.2656, 0.4024], ["N", "4a", 0.1844, 0.3554, 0.3875], ["N", "4a", 0.2399, 0.0528, 0.5242], ["S", "4a", 0.3563, 0.0521, 0.7738], ["Cl", "4a", 0.1235, 0.4477, 0.8223]], "relaxed_in": "r²SCAN+rVV10", "starting_structure": "a measured one from the Crystallography Open Database"}, "values": {"sites": {"C1": {"Vzz_1e21_V_per_m2": 3.06, "asymmetry": 0.06}, "C2": {"Vzz_1e21_V_per_m2": 2.1, "asymmetry": 0.77}, "C3": {"Vzz_1e21_V_per_m2": 2.98, "asymmetry": 0.13}, "C4": {"Vzz_1e21_V_per_m2": 2.43, "asymmetry": 0.29}, "C5": {"Vzz_1e21_V_per_m2": -3.15, "asymmetry": 0.54}, "C6": {"Vzz_1e21_V_per_m2": 2.88, "asymmetry": 0.27}, "C7": {"Vzz_1e21_V_per_m2": 2.63, "asymmetry": 0.28}, "C8": {"Vzz_1e21_V_per_m2": 1.22, "asymmetry": 0.47}, "C9": {"Vzz_1e21_V_per_m2": 3.22, "asymmetry": 0.06}, "C10": {"Vzz_1e21_V_per_m2": 1.17, "asymmetry": 0.23}, "H1": {"Vzz_1e21_V_per_m2": 2.85, "asymmetry": 0.06, "isotope": "2H", "quadrupole_coupling_size_MHz": 0.197, "highest_NQR_line_MHz": 0.151}, "H2": {"Vzz_1e21_V_per_m2": 2.88, "asymmetry": 0.04, "isotope": "2H", "quadrupole_coupling_size_MHz": 0.199, "highest_NQR_line_MHz": 0.151}, "H3": {"Vzz_1e21_V_per_m2": 2.85, "asymmetry": 0.05, "isotope": "2H", "quadrupole_coupling_size_MHz": 0.197, "highest_NQR_line_MHz": 0.15}, "H4": {"Vzz_1e21_V_per_m2": 2.95, "asymmetry": 0.16, "isotope": "2H", "quadrupole_coupling_size_MHz": 0.204, "highest_NQR_line_MHz": 0.161}, "H5": {"Vzz_1e21_V_per_m2": 3.37, "asymmetry": 0.16, "isotope": "2H", "quadrupole_coupling_size_MHz": 0.233, "highest_NQR_line_MHz": 0.184}, "H6": {"Vzz_1e21_V_per_m2": 2.89, "asymmetry": 0.06, "isotope": "2H", "quadrupole_coupling_size_MHz": 0.2, "highest_NQR_line_MHz": 0.153}, "H7": {"Vzz_1e21_V_per_m2": 2.86, "asymmetry": 0.07, "isotope": "2H", "quadrupole_coupling_size_MHz": 0.198, "highest_NQR_line_MHz": 0.152}, "H8": {"Vzz_1e21_V_per_m2": 2.8, "asymmetry": 0.04, "isotope": "2H", "quadrupole_coupling_size_MHz": 0.194, "highest_NQR_line_MHz": 0.147}, "H9": {"Vzz_1e21_V_per_m2": 2.81, "asymmetry": 0.04, "isotope": "2H", "quadrupole_coupling_size_MHz": 0.194, "highest_NQR_line_MHz": 0.148}, "H10": {"Vzz_1e21_V_per_m2": 2.83, "asymmetry": 0.04, "isotope": "2H", "quadrupole_coupling_size_MHz": 0.195, "highest_NQR_line_MHz": 0.148}, "O1": {"Vzz_1e21_V_per_m2": 11.7, "asymmetry": 0.22, "isotope": "17O", "quadrupole_coupling_size_MHz": 7.25, "highest_NQR_line_MHz": 2.15}, "O2": {"Vzz_1e21_V_per_m2": 11.5, "asymmetry": 0.18, "isotope": "17O", "quadrupole_coupling_size_MHz": 7.12, "highest_NQR_line_MHz": 2.12}, "N1": {"Vzz_1e21_V_per_m2": 8.72, "asymmetry": 0.78, "isotope": "14N", "quadrupole_coupling_size_MHz": 4.31, "highest_NQR_line_MHz": 4.07}, "N2": {"Vzz_1e21_V_per_m2": -7.29, "asymmetry": 0.41, "isotope": "14N", "quadrupole_coupling_size_MHz": 3.6, "highest_NQR_line_MHz": 3.07}, "N3": {"Vzz_1e21_V_per_m2": -8.52, "asymmetry": 0.44, "isotope": "14N", "quadrupole_coupling_size_MHz": 4.21, "highest_NQR_line_MHz": 3.62}, "S": {"Vzz_1e21_V_per_m2": 2.33, "asymmetry": 0.82, "isotope": "33S", "quadrupole_coupling_size_MHz": 3.91, "highest_NQR_line_MHz": 2.16}, "Cl": {"Vzz_1e21_V_per_m2": 38.5, "asymmetry": 0.14, "Vzz_axis": "towards a neighbouring C", "isotope": "35Cl", "quadrupole_coupling_size_MHz": 76.1, "highest_NQR_line_MHz": 38.2}}}, "ground_state": {"method": "r²SCAN+rVV10", "program": "dft", "energy_above_hull_meV_per_atom": 308, "magnetic_order": "none"}, "notes_on_the_results": {"notes": ["Among the atoms of Cl, Vzz lies along 2 different directions.", "By Löwdin's projections, Cl's p orbital along the axis of Vzz holds 1.23 electrons, and the two across it 1.92 each on average. These counts move charge from anions to cations, so they compare only between sites with like neighbours, and to about 0.03 electron. In our tests such counts followed large changes of a gradient, but not always those of about 10%.", "Where the asymmetry is near 1, Vzz's sign and axis say little.", "The remaining notes are on the crystal's structure and ground state.", "The crystal's relaxation moved far from the starting structure.", "Its volume ends 12% smaller and its cell's a ends 7% longer than in the measured structure from which it began. The calculation leaves out thermal and zero-point expansion."]}, "run_times": {"this_property": ["r²SCAN+rVV10 single point with electric field gradients (54 atoms, 72 k-points): 77 s on 16 vCPUs (Intel Xeon).", "r²SCAN+rVV10 single point (54 atoms, 72 k-points): 79 s on 16 vCPUs (Intel Xeon).", "Together these used 42 vCPU-minutes."]}}